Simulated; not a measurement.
{"formula": "BaCoOsO6", "space_group": "P312", "property": "altermagnetism and spin splitting", "method": {"name": "r²SCAN+U (U = 2.3 eV on Co)", "program": "dft", "known_error": "Its classing of a given order agreed with a second analysis for all 137 antiferromagnets in our tests, so it is as sure as the calculated order and structure."}, "notes": ["These values belong to the calculated collinear order, which may well not be the real one, and another order would have others.", "The values leave out spin–orbit coupling.", "The remaining notes are on the crystal's structure and ground state.", "With spin–orbit coupling a gap in r²SCAN+U is usually too narrow, so it needn't be nearer the real one than the gap without.", "The magnetic orders were compared without spin–orbit coupling, which is strong on Os, and can change which is lowest.", "r²SCAN+U can choose the wrong magnetic order, or give one to a crystal that really has none."], "caution": "The crystal's structure or ground state is in some doubt; see the notes after the results.", "structure": {"cell": {"a": 5.085, "c": 5.664}, "sites": [["Ba", "1a", 0, 0, 0], ["Co", "1d", "1/3", "2/3", 0.5], ["Os", "1f", "2/3", "1/3", 0.5], ["O", "6l", -0.0006, 0.3942, 0.6864]], "relaxed_in": "r²SCAN+U (U = 2.3 eV on Co)", "starting_structure": "a calculated one from the Alexandria database"}, "values": {"is_altermagnet": false, "largest_spin_moment_within_a_sphere_μB": 0.42}, "ground_state": {"method": "r²SCAN+U", "program": "dft", "energy_above_hull_meV_per_atom": 27, "magnetic_order": "antiferromagnetic"}, "notes_on_the_results": {"notes": ["In the calculated order, spins are opposed in 2/3 of the Os–Os pairs at 5.09 Å and in all at 5.66 Å. The real crystal's pattern can be another.", "It isn't an altermagnet, since a translation takes one spin's atoms to the other's, which makes the two spins' bands the same at every k-point. None of the orders that were searched is one.", "The remaining notes are on the crystal's structure and ground state.", "The crystal has moments on Os, which has no U, and in our tests on such compounds the gap in r²SCAN+U was typically a third of HSE06's."]}}